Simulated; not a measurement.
{"formula": "In2TeO6", "space_group": "P321", "property": "point defect", "of": {"defect": "C on O's site", "site": ["O", "6g", 0.0864, 0.2059, 0.2194]}, "method": {"name": "r²SCAN supercell at one k-point, searched from several starting structures in PBEsol, relaxed in VASP, given its energies by single points in our DFT code, corrected for its size, and set against HSE06's band edges", "program": "VASP 6.6.1 for the supercells' structures, with our DFT code for their energies, our DFT code for the band edges and the permittivity, and pydefect 0.10.1 for the correction", "known_error": "Twenty-four acceptors' levels were 0.26 eV from measured ones on average, and mostly too deep; formation energies were 0.5 eV off for Schottky and Frenkel pairs, nearly all in halides, and a like calculation of neutral oxygen vacancies was 0.8 eV off. All those tests but the oxygen vacancies' had VASP's energies for the supercells, and not our DFT code's. The cells weren't relaxed again in our DFT code, which would usually change the energies only slightly. A capture's relaxation and emission peak are more sensitive to that."}, "notes": ["The remaining notes are on the crystal's structure and ground state.", "The gap of an oxide of Zn, Cd, In or tetravalent Sn in r²SCAN is often half the real one."], "caution": "Some of these results are doubtful; see the notes after them.", "values": {"host_band_gap_eV": 3.09, "stable_charges": [4, 3, 2, 0], "further_charges_may_be_stable": true, "transition_levels": [{"charges": "+4/+3", "above_valence_band_eV": null, "below_conduction_band_eV": null}, {"charges": "+3/+2", "above_valence_band_eV": null, "below_conduction_band_eV": null}, {"charges": "+2/0", "above_valence_band_eV": 2.75, "below_conduction_band_eV": 0.34}], "formation_energy_with_fermi_level_at_valence_band_top_eV": {"+4": -5.21, "+3": null, "+2": -0.27, "+1": 2.53, "0": 5.24}, "formation_energy_with_fermi_level_in_mid_gap_eV": null, "growth_for_these_energies": {"favours_the_defect": "most", "chemical_potentials_from_elements_at_0_K_eV": {"C": -0.9, "O": -1.6}, "in_equilibrium_with": ["solid CO₂ from the Materials Project", "solid In₂O₃ from the Materials Project", "solid In₂(TeO₃)₃ from the Materials Project"]}, "unpaired_electrons": {"+4": 0, "+3": null, "+2": 0, "0": 0}}, "structure": {"cell": {"a": 8.923, "c": 4.845}, "sites": [["In", "3e", 0.3698, 0, 0], ["In", "3f", 0.7065, 0, 0.5], ["Te", "1a", 0, 0, 0], ["Te", "2d", "1/3", "2/3", 0.4913], ["O", "6g", 0.0864, 0.2059, 0.2194], ["O", "6g", 0.1285, 0.5887, 0.2677], ["O", "6g", 0.2206, 0.46, 0.7148]], "relaxed_in": "r²SCAN", "starting_structure": "a calculated one from the Materials Project"}, "ground_state": {"method": "r²SCAN", "program": "our DFT code", "energy_above_hull_meV_per_atom": 0, "magnetic_order": "none"}, "notes_on_the_results": {"notes": ["Charges from +4 to −2 were calculated, in a supercell of 81 atoms whose images lie 10.2 Å apart. There, at one mean-value k-point, away from Γ, VASP relaxed 25 defect structures with PBEsol, and then, with r²SCAN, the best at each charge that the defect held. A relaxation stops, often at its first step in the second functional, once it is predicted to gain under 4 meV more in the first or 8 meV in the second, and that gain is counted. One that runs out of steps may have up to 50 meV left. The size correction (after Kumagai and Oba) uses a static permittivity of 11.3 to 11.7 by axis. Of three sites it is on the one that is lowest at a charge of −2, by 0.22 and 0.29 eV in PBEsol. Its other charges were started only there, and on another site its levels may differ.", "Aligned by the mean electrostatic potential, HSE06's valence-band top lies 0.82 eV below r²SCAN's, and its conduction-band bottom 0.24 eV above r²SCAN's, whose gap is 2.03 eV with the supercell's settings. These values leave out spin–orbit coupling, which hardly changes the ground state's gap. Unless it is said below, a deep level stays put while those edges move, so its depth changes by that edge's shift.", "The formation energies and levels are from single points in our DFT code with r²SCAN, at the same k-point, on the structures that VASP relaxed: the perfect cell's and the defect's at charges of +4, +3, +2, +1, 0, −1 and −2. The elements' energies are our DFT code's too, as the chemical potentials are. The structures, the spins, the orbitals that decide which states count and the relaxation that follows a capture are VASP's. So are r²SCAN's own gap and band edges above, and the energy by which the perfect crystal traps a carrier, which therefore compares only roughly with the energies here.", "The level (+2/0) takes more than one electron at once, but there the charge +1 lies 0.04 eV higher, so near that a negative U isn't shown.", "At a charge of 0, it has 3 O at 1.26 to 1.30 Å, where O had 1 Te at 1.92 Å and 2 In at 2.11 to 2.23 Å (of which 2 In are now 2.72 to 4.99 Å away and 1 Te is now 2.94 Å away), and lies 2.8 Å off the site, and 2 O atoms have moved 1.0 Å towards the defect's site. At a charge of +2, it has 3 O at 1.26 to 1.31 Å, where O had 1 Te at 1.92 Å and 2 In at 2.11 to 2.23 Å (of which 2 In are now 2.84 to 5.17 Å away and 1 Te is now 3.28 Å away), and lies 3.0 Å off the site, and one In atom has moved 0.9 Å away from the defect's site. At a charge of +3, with one unpaired electron and 66% of the atoms' spin on one Te and three O, it has 3 O at 1.27 to 1.30 Å, where O had 1 Te at 1.92 Å and 2 In at 2.11 to 2.23 Å (of which 2 In are now 2.85 to 5.30 Å away and 1 Te is now 3.37 Å away), and lies 3.1 Å off the site, and one In atom has moved 0.9 Å away from the defect's site. At a charge of +4, it has 3 O at 1.29 Å, where O had 1 Te at 1.92 Å and 2 In at 2.11 to 2.23 Å (of which 2 In are now 2.82 to 5.39 Å away and 1 Te is now 3.44 Å away), and lies 3.2 Å off the site, and one In atom has moved 0.9 Å away from the defect's site.", "Not every starting structure settled in the search for a distortion that traps an electron at a charge of +2, so a lower state at a charge of +1 may have been missed.", "With the Fermi level at the valence-band top, the formation energy is 9.45 eV at a charge of −1 and 13.48 eV at −2. By these runs those charges are never stable, and in a larger cell the defect may not keep them.", "O₂ is taken as no richer than at 1000 K and 1 bar, and all else is at 0 K. With the Fermi level near enough to the valence-band top its energy is below zero, so it would form until it had pushed the Fermi level back.", "The size correction reaches 2.3 eV, so the energy at a charge of +4 and +3 is less sure. The charge +3 is stable by only 0.01 eV, which is within this method's error, so it may not be stable at all. No charge more positive than +4 was calculated, though it may reach one, so a level may be missing, and the formation energy too high. At a charge of 0, +2, +3 and +4 it has moved so far that it is really an interstitial beside a vacancy. Only the nearest neighbours are listed, so longer bonds may be left out. HSE06 often makes so wide a gap too narrow, by a few tenths of an eV or, in the widest, by over 2 eV, so levels may lie further from one edge or both than is given, and one just inside the true gap may be missed. The edges' error also passes into the formation energies of charged states, and of those with a shallow or localised carrier.", "At some charges this defect may be lower with a carrier that traps itself beside it, since such a trap wasn't sought at every charge. So the values that this is likeliest to change aren't given, and the others are for the structures that were found.", "At one or more charges, the potentials at the distant atoms, on which the correction for the supercell's size is aligned, disagree among themselves. So that correction is unusually uncertain there, and the values that it's likeliest to spoil aren't given.", "With two or more holes, this defect may have a lower structure than the search found, since the atoms around it can then bond or move in more ways than were tried. So the values that this is likeliest to change aren't given, and the others are for the structures that were found.", "The remaining notes are on the crystal's structure and ground state.", "An estimate puts this formula's other structure higher. It rests on a stored DFT result in our DFT code's r²SCAN+rVV10, shifted by a fit to the scale of our DFT code's r²SCAN. Only the shift depends on a structure that a learned potential relaxed."]}, "run_times": {"this_property": ["Our DFT code, r²SCAN single point, 9 runs: from 20 s (27 atoms, 36 k-points) to 2.3 min (81 atoms, 1 k-point, spin-polarised, charged cell) on 4 vCPUs (Intel Xeon), summing to 10 min.", "Our DFT code, HSE06 single point with band energies (27 atoms, 36 k-points, bands at 1 k-point): 66 s on 16 vCPUs (AMD EPYC).", "Our DFT code, r²SCAN single point with band energies (27 atoms, 72 k-points, bands at 4 k-points): 27 s on 4 vCPUs (Intel Xeon 6975P-C).", "Our DFT code, r²SCAN DFPT Γ-point phonons, permittivity and Born charges with their ground state (27 atoms, 45 k-points, further k-points of its own for the field's response): 2.2 min on 16 vCPUs (AMD EPYC).", "pydefect, finite-size charge corrections, 30 runs: 2 to 4 s each on 4 vCPUs, summing to 74 s.", "Its runs, timed or not, include those on the perfect crystal, and any on an element, but not those behind its hull of competing phases."]}}